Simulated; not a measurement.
{"formula": "Ba2UO2N2", "space_group": "I4/mmm", "property": "relaxed structure and formation energy", "method": {"name": "r²SCAN", "program": "dft", "known_error": "On compounds of Pa to Cm in our tests, with or without rVV10, it missed over 50 measured formation enthalpies by 0.07 to 0.08 eV per atom and 147 volumes by 2.2% on average. Its competing phases and elements may have used any of our builds. Put on one zero, their energies agreed within 0.13 meV per atom in nine of ten, but about one magnetic run in fifty ended in another state."}, "notes": ["A learned potential took the relaxation's first steps, and DFT finished it. No distortion of lower symmetry was looked for, except any that an order of spins or orbitals brings, so the crystal may be unstable against one.", "The values with spin–orbit coupling rest on a further run, with no atom moved. All the others leave it out. With Pa to Cm we haven't tested the coupling's effect on the formation energy against measurement, and it can differ much between functionals and between programs.", "The hull is built from a list of measured and predicted phases of these elements, in the same method. Most of those were relaxed by a learned potential and then loosely by DFT, which in a few left the potential's cell as it was.", "In our tests the cohesive energies of Th to Cm missed by up to 1 eV per atom.", "The formation energy is relative to bcc Ba, α-U, O₂ molecules and N₂ molecules.", "Our list of phases has no other structure of this formula, so none was compared.", "In our tests against measurement, r²SCAN bound U₂N₃ too strongly, by 0.12 to 0.15 eV per atom, though it had UN's formation energy right.", "Uranium has no stable isotope, so this crystal is radioactive.", "The gap in r²SCAN is typically 20 to 30% too narrow, by our tests.", "With spin–orbit coupling a gap in r²SCAN is usually too narrow, so it needn't be nearer the real one than the gap without."], "structure": {"cell": {"a": 4.281, "c": 13.803}, "sites": [["Ba", "4e", 0, 0, 0.352], ["U", "2a", 0, 0, 0], ["O", "4e", 0, 0, 0.1587], ["N", "4c", 0, 0.5, 0]], "relaxed_in": "r²SCAN", "before_relaxation": {"source": "a calculated one from the Alexandria database", "space_group": "I4/mmm", "cell": {"a": 4.321, "c": 13.897}, "sites": [["Ba", "4e", 0, 0, 0.3531], ["U", "2a", 0, 0, 0], ["O", "4e", 0, 0, 0.1577], ["N", "4c", 0, 0.5, 0]]}}, "values": {"formation_energy_eV_per_atom": -2.34, "energy_above_hull_meV_per_atom": 0, "cohesive_energy_eV_per_atom": 5.88, "band_gap_eV": 1.15, "gap_is_direct": false, "least_direct_gap_eV": 1.18, "density_g_per_cm3": 7.52, "volume_Å3_per_atom": 18.07, "magnetic_order": "none", "formation_energy_with_spin_orbit_eV_per_atom": -2.37, "band_gap_with_spin_orbit_eV": 0.85, "least_direct_gap_with_spin_orbit_eV": 0.95, "dimensions_of_bonding": 3, "is_polar": false, "nearest_neighbours_Å": {"U–N": 2.14, "U–O": 2.19, "Ba–O": 2.67}, "neighbours": {"Ba": "5 O (1 at 2.67 and 4 at 3.03 Å) and 4 N at 2.96 Å", "U": "4 N at 2.14 Å and 2 O at 2.19 Å [UN₄O₂ octahedron]", "O": "1 U at 2.19 Å and 5 Ba (1 at 2.67 and 4 at 3.03 Å)", "N": "2 U at 2.14 Å (180° apart) and 4 Ba at 2.96 Å"}, "shortest_distances_of_other_pairs_Å": {"Ba–U": 3.65}, "lowest_mixture_of_other_formulas": [{"formula": "BaUON2", "space_group": "P4/mmm", "share_of_atoms": 0.714, "formation_energy_eV_per_atom": -2.121, "structure_is_from": "Alexandria"}, {"formula": "BaO", "space_group": "Fm-3m", "share_of_atoms": 0.286, "formation_energy_eV_per_atom": -2.759, "structure_is_from": "the Materials Project"}], "energy_above_that_mixture_meV_per_atom": -36}, "notes_on_the_results": {"notes": ["Through its 5 O and 4 N, Ba shares faces with 5 Ba and 4 U, edges with 4 Ba, and corners with 8 Ba and 1 U. Through its 2 O and 4 N, U shares faces with 8 Ba, and corners with 2 Ba and 4 U (U–N–U 180°).", "The relaxed crystal is itself among the listed phases, one from Alexandria.", "No moments survive from a start with parallel spins.", "The band gap is indirect, from the zone-boundary point k = (0.5, 0.5, 0.5) to the zone-boundary point k = (0, 0, 1). The least direct gap lies at the zone-boundary point k = (0.5, 0.5, 0). Here k is in the reciprocal axes of the conventional cell."]}, "run_times": {"relaxation_and_ground_state": ["The learned potential PET-OMat, first guess at the structure, which DFT may not use (7 atoms): 10 s on 4 vCPUs (AMD EPYC).", "r²SCAN single point, 3 runs (7 atoms): from 5 s (75 k-points) to 7 s (72 k-points, spin-polarised) on 4 vCPUs, summing to 18 s.", "r²SCAN relaxation (7 atoms, 72 k-points, 7 steps): 17 s on 4 vCPUs (AMD EPYC).", "r²SCAN single point with band energies, 2 runs (7 atoms, 72 k-points): 5 s (bands at 17 k-points) and 8 s (bands at 54 k-points) on 4 vCPUs.", "r²SCAN+SOC single point with band energies (7 atoms, 75 k-points, bands at 8 k-points): 15 s on 4 vCPUs (AMD EPYC).", "r²SCAN+SOC single point with band energies (7 atoms, 75 k-points, with a search for the band edges over many further k-points): 18 s on 16 vCPUs (Intel Xeon).", "Together these used 9.7 vCPU-minutes."]}}